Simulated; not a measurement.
{"formula": "Ba2NiPt3Sb4", "space_group": "P-4m2", "property": "Bader charges", "method": {"name": "r²SCAN, with Bader's analysis of the density", "program": "our DFT code", "known_error": "In our tests on over 100 crystals, our DFT code's and VASP's mean charges of an element differed by 0.01 e in the median, and by about 0.3 e at most, in perchlorates, where our DFT code's match a calculation with all the electrons."}, "notes": ["Sites are numbered by element in the order of the structure's list, and are given only where an element's atoms differ by 0.05 e or more.", "A Bader charge is not an oxidation state: in a salt it's usually smaller, and in an alloy it also counts how the atoms share the space.", "Our own script averages the atoms' charges, and gives any maximum of the density on a bond between two like atoms of a non-metal or metalloid to those atoms.", "Electrons between the atoms, as in an electride, count as an atom's unless the density has a maximum there.", "The values leave out spin–orbit coupling."], "values": {"mean_charges_e": {"Ba": 1.3, "Ni": -0.14, "Pt": -1.05, "Sb": 0.17}, "charges_of_unlike_sites_e": {"Pt1": -0.96, "Pt2": -1.1, "Sb1": 0.35, "Sb2": 0.36, "Sb3": -0.01}, "mean_basin_volumes_Å3": {"Ba": 25.2, "Ni": 16.8, "Pt": 25.4, "Sb": 23.9}}, "structure": {"cell": {"a": 4.74, "c": 10.632}, "sites": [["Ba", "2g", 0, 0.5, 0.2428], ["Ni", "1a", 0, 0, 0], ["Pt", "1b", 0.5, 0.5, 0], ["Pt", "2g", 0, 0.5, 0.6221], ["Sb", "1c", 0.5, 0.5, 0.5], ["Sb", "1d", 0, 0, 0.5], ["Sb", "2g", 0, 0.5, 0.8809]], "relaxed_in": "r²SCAN", "starting_structure": "a calculated one from the Alexandria database"}, "ground_state": {"method": "r²SCAN", "program": "our DFT code", "energy_above_hull_meV_per_atom": 22, "magnetic_order": "none"}, "run_times": {"this_property": ["Our DFT code, r²SCAN single point with Bader charges (10 atoms, 384 k-points): 57 s on 4 vCPUs (AMD EPYC)."]}}